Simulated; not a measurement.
{"formula": "Mg3Ag4Zn2In2", "space_group": "P-3m1", "property": "orbital make-up of the electronic states", "method": {"name": "r²SCAN, with Löwdin's projections of the states", "program": "our DFT code", "known_error": "In our tests on 61 crystals, our DFT code and VASP agreed within 0.05 eV on a centre and 1 point on a share nine times in ten, but another choice of orbitals often changes a share by 10 to 60% of itself, and typically moves a centre by 0.1 eV, or by 0.3 for an early metal's d and 0.7 for a metal's p."}, "notes": ["Our DFT code projects the states on free atoms' orbitals, made orthogonal by Löwdin's method, and our own script averages over energy, so counts and shares are approximate.", "A shell's centre is the mean energy of the middle 80% of its filled states, over all its element's atoms, and its marks are the means around their 10% and 90% points. Its count includes its share of the bonds, so a formally empty shell has one too.", "In our tests against measurement (in arXiv:1505.05245 and arXiv:2007.11150), r²SCAN put the d states of Zn and Cd 1.6 to 3.2 eV too high.", "Energies are from the Fermi level, and states are counted down to −12 eV, or −17 for Zn 3d, In 5s and In 5p. A shell may have gaps between its marks, so its centre is a mean and needn't be a level. Weight in a distant band can pull a mark far out, and the centre too.", "Densities of states are of both spins, and are converged to about 5%, except beside narrow peaks and in dips. Those at the Fermi level are averaged over about 0.1 eV, so beside a steep edge they take in its tail.", "These states are calculated without spin–orbit coupling, which would split In 5p."], "caution": "Some of these results are doubtful; see the notes after them.", "structure": {"cell": {"a": 4.619, "c": 11.151}, "sites": [["Mg", "1a", 0, 0, 0], ["Mg", "2c", 0, 0, 0.2656], ["Ag", "2d", "1/3", "2/3", 0.1541], ["Ag", "2d", "1/3", "2/3", 0.6764], ["Zn", "2d", "1/3", "2/3", 0.9119], ["In", "2d", "1/3", "2/3", 0.4245]], "relaxed_in": "r²SCAN", "starting_structure": "a calculated one from the Alexandria database"}, "values": {"filled_shells": {"Ag 4d": {"electrons_per_atom": 9.8, "centre_eV": -5.71, "lower_mark_eV": -6.6, "upper_mark_eV": -4.9}, "Zn 3d": {"electrons_per_atom": 10.0, "centre_eV": -7.92, "lower_mark_eV": -8.1, "upper_mark_eV": -7.4}, "In 5s": {"electrons_per_atom": 1.3, "centre_eV": -5.96, "lower_mark_eV": -8.7, "upper_mark_eV": -1.7}, "In 5p": {"electrons_per_atom": 2.7, "centre_eV": -3.23, "lower_mark_eV": -7.0, "upper_mark_eV": -0.7}}, "states_at_the_fermi_level_per_eV_per_atom": 0.23, "mean_states_per_eV_per_atom_in_ranges_from_the_fermi_level": {"−1.5 to 0 eV": 0.26, "−0.3 to 0 eV": 0.2, "0 to 0.3 eV": 0.26, "0 to 1.5 eV": 0.29}, "shares_at_the_fermi_level_percent": {"In 5p": 29, "In 5s": 5, "Ag 4d": 5, "the rest": 60}, "states_at_the_fermi_level_per_eV_per_atom_of_its_element": {"Ag 4d": 0.03, "Zn 3d": 0.003, "In 5s": 0.066, "In 5p": 0.36}}, "ground_state": {"method": "r²SCAN", "program": "our DFT code", "energy_above_hull_meV_per_atom": 57, "magnetic_order": "none"}, "notes_on_the_results": {"notes": ["Within 1.5 eV of the Fermi level the density of states, per eV and atom and averaged over about 0.1 eV, is highest (0.35) at −1.20 eV. Within 1.5 eV of the Fermi level it is lowest (0.20) at −0.20 eV.", "The rest of the states lies in shells that aren't named, such as most elements' outer s, or in no orbital, as between the atoms. At the Fermi level it is so large that the named shells are a poor description. Most metals' empty p shells aren't projected on, so their neighbours' counts and shares take in part of that weight."]}, "run_times": {"this_property": ["Our DFT code, r²SCAN single point with density of states (11 atoms, 324 k-points, 1,536-point k-mesh for the density of states): 18 s on 16 vCPUs (AMD EPYC)."]}}